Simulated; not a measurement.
{"formula": "MnFeSb6", "space_group": "C2/m", "property": "Bader charges", "method": {"name": "r²SCAN+rVV10, with Bader's analysis of the density", "program": "our DFT code", "known_error": "In our tests on over 100 crystals, our DFT code's and VASP's mean charges of an element differed by 0.01 e in the median, and by about 0.3 e at most, in perchlorates, where our DFT code's match a calculation with all the electrons."}, "notes": ["Sites are numbered by element in the order of the structure's list, and are given only where an element's atoms differ by 0.05 e or more.", "A Bader charge is not an oxidation state: in a salt it's usually smaller, and in an alloy it also counts how the atoms share the space.", "Our own script averages the atoms' charges, and gives any maximum of the density on a bond between two like atoms of a non-metal or metalloid to those atoms.", "Electrons between the atoms, as in an electride, count as an atom's unless the density has a maximum there.", "The values leave out spin–orbit coupling.", "The remaining notes are on the crystal's structure and ground state.", "r²SCAN puts the magnetic metals Cr, Fe and Co too low in energy beside many of their compounds, so one that has been made can seem unstable, most of all where that element is among its competing phases.", "r²SCAN+rVV10 can give a metal moments that are too large, or that the real one lacks, and can choose the wrong order."], "structure": {"cell": {"a": 13.038, "b": 9.192, "c": 9.278, "beta": 134.62}, "sites": [["Mn", "4e", 0.25, 0.25, 0], ["Fe", "4f", 0.25, 0.25, 0.5], ["Sb", "4i", 0.1484, 0, 0.7993], ["Sb", "4i", 0.176, 0, 0.5175], ["Sb", "8j", 0.0108, 0.3439, 0.35], ["Sb", "8j", 0.1545, 0.1624, 0.1666]], "relaxed_in": "r²SCAN+rVV10", "starting_structure": "a calculated one from the Alexandria database"}, "values": {"mean_charges_e": {"Mn": 0.55, "Fe": -0.08, "Sb": -0.08}, "charges_of_unlike_sites_e": {"Sb1": -0.27, "Sb2": 0.11, "Sb3": -0.07, "Sb4": -0.08}, "mean_basin_volumes_Å3": {"Mn": 13.8, "Fe": 13.4, "Sb": 28.3}}, "ground_state": {"method": "r²SCAN+rVV10", "program": "our DFT code", "energy_above_hull_meV_per_atom": 36, "magnetic_order": "ferrimagnetic"}, "run_times": {"this_property": ["Our DFT code, r²SCAN+rVV10 single point with Bader charges (16 atoms, 252 k-points, spin-polarised): 3.1 min on 16 vCPUs (AMD EPYC)."]}}